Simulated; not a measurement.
{"formula": "AcCd", "space_group": "Pm-3m", "property": "magnetic ground state among collinear orders", "method": {"name": "r²SCAN", "program": "dft", "known_error": "On metals with no moment on V to Ni or in an f shell in our tests, it told rightly whether a magnet has a net moment or is an antiferromagnet in 4 of 7, gave moments to 7 of 18 that have no magnetic order, and made weak magnets' moments several times too large."}, "notes": ["The moments are spins alone, and a site's is that within a sphere whose radius is about 0.4 of its atom's shortest bond.", "The values with spin–orbit coupling rest on a further run, with no atom moved and the spins started along c. All the others leave it out.", "The polarisation is averaged over about 0.1 eV."], "caution": "Some of these results are doubtful; see the notes after them.", "values": {"magnetic_order": "ferromagnetic", "kind_of_order_is_decided_in_this_method": false, "net_moment_μB_per_formula_unit": 0.25, "magnetisation_T": 0.044, "site_moments_μB": {"Ac": 0.1}, "spin_polarisation_at_fermi_level_percent": 29, "with_spin_orbit": {"net_spin_moment_μB_per_formula_unit": 0.19}, "without_it_on_the_same_k_points": {"net_spin_moment_μB_per_formula_unit": 0.0}, "list_of_orders": [{"order": "parallel spins", "energy_meV_per_magnetic_atom": -3.6}, {"order": "no moments", "energy_meV_per_magnetic_atom": 0}]}, "structure": {"cell": {"a": 4.074}, "sites": [["Ac", "1a", 0, 0, 0], ["Cd", "1b", 0.5, 0.5, 0.5]], "relaxed_in": "r²SCAN", "starting_structure": "a calculated one, made by putting other elements into a structure from the Materials Project or the Crystallography Open Database and relaxing it with the learned potential PET-OMat"}, "ground_state": {"method": "r²SCAN", "program": "dft", "energy_above_hull_meV_per_atom": 0}, "notes_on_the_results": {"notes": ["By their coarse meshes of k-points, the list's energies can be several meV off.", "The magnetic order is undecided, since the lowest states are too close to rank with confidence. The values are for one of them. DFT often gives a metal weak moments that the real one lacks, so this one's may not be real.", "This is the lowest state found from six collinear starts. The list's distances and energies, per Ac, are from rougher runs with fewer k-points, on the structure relaxed from parallel spins. With the two compared states relaxed and with the full k-points, the best other state lies 1.0 meV per Ac higher.", "Its states at the Fermi level have no value with spin–orbit coupling, since the ground state and the further runs with it and without it don't all have the same net moment, which may or may not be the coupling's doing."]}}